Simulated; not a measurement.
{"formula": "TiRh3", "space_group": "Pm-3m", "property": "sound speeds, the Debye temperature, and rough estimates of the thermal conductivity", "method": {"name": "Christoffel's equation for sound, starting from the crystal as relaxed in PBEsol", "program": "dft", "run_in": "PBEsol", "by_quantity": ["Debye temperature, longitudinal speed of sound, transverse speed of sound: PBEsol, from the elastic constants"], "in_general": "The elastic constants, from strained cells in the ground state's own method, give the speeds and the Debye temperature. Cahill's model gives the conductivity of a glass, and Slack's formula a rough one for the crystal, with no scattering calculated and the anharmonicity guessed from Poisson's ratio. In our test on 51 measured crystals, with r²SCAN's elastic constants, Slack's was typically off by a factor of 2.6, either way. The ground state's own program gives the stresses. Our own scripts fit the elastic constants to them, and apply the published formulas."}, "values": {"longitudinal_sound_speed_of_a_polycrystal_in_km/s": 6.47, "shear_sound_speed_of_a_polycrystal_in_km/s": 3.65, "Debye_mean_of_the_sound_speeds_in_km/s": 4.02, "highest_sound_speed_in_any_direction_in_km/s": 6.9, "lowest_sound_speed_in_any_direction_in_km/s": 2.97, "acoustic_impedance_of_a_polycrystal_in_MRayl": 69.9, "Debye_temperature_from_the_elastic_constants_in_K": 500, "least_lattice_thermal_conductivity_at_300_K_by_Cahill's_model_in_W/(m_K)": 1.12, "lattice_thermal_conductivity_at_300_K_by_Slack's_formula_in_W/(m_K)": null}, "structure": {"cell": {"a": 3.8}, "sites": [["Ti", "1a", 0, 0, 0], ["Rh", "3c", 0, 0.5, 0.5]], "relaxed_in": "PBEsol", "starting_structure": "a measured one from the Crystallography Open Database"}, "notes_on_the_results": {"notes": ["Sound, from the elastic constants by the DFT code's PBEsol: in a polycrystal 6.47 km/s lengthwise and 3.65 in shear, from a bulk modulus of 261 GPa, a shear modulus of 144 GPa and a density of 10.80 g/cm³. Its acoustic impedance is 69.9 MRayl.", "The three waves' speeds in km/s are 5.99, 4.19 and 4.19 along a. Over all directions they range from 2.97 to 6.90.", "Debye temperature: 500 K, from a mean speed of 4.02 km/s, which is over the single crystal's directions and weights the slowest waves most.", "Cahill's model gives 1.12 W/(m K) at 300 K for the conductivity that its lattice would have as a glass, which is roughly the least that it could have.", "In PBEsol it is a metal, whose electrons carry and scatter heat, so Slack's estimate is left out."]}, "run_times": {"this_calculation": ["PBEsol relaxation in a fixed cell for the elastic constants, 2 runs (4 atoms, 19×19×19 k-mesh, 1 step): 6 to 10 s each on 16 vCPUs."]}}